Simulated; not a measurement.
{"material": "amorphous La₅₉Ti₂₈Al₈Hf₅ oxide", "nominal_atomic_percent": {"Al": 3.0, "Hf": 1.88, "La": 22.14, "O": 62.48, "Ti": 10.51}, "how_its_cells_were_made": "The learned potential PET-MAD-S 1.6 cooled 6 melts of about 102 atoms (starting temperature 3600 to 4200 K) at 79 to 92 K/ps, with its pressure corrected to DFT's, to 45% of their starting temperature, and then to 300 K in a few ps. VASP, in r²SCAN+rVV10 without spin, then relaxed each glass's atoms and volume at 0 K. Springs kept the hot anions from pairing. So fast a quench leaves more disorder than a real glass has, and the composition may really crystallise or unmix.", "cell": "Number 4 of 6. One cell's values scatter about the glass's.", "atoms_in_the_cell": {"Al": 3, "Hf": 2, "La": 21, "O": 60, "Ti": 10}, "structure": {"method": "A learned potential's quench, last relaxed in r²SCAN+rVV10 by our DFT code.", "cubic_cell_side_angstrom": 11.063, "positions_angstrom": {"Al": [[2.27, 9.45, 1.72], [8.95, 6.47, 5.41], [7.5, 1.42, 7.85]], "Hf": [[1.18, 7.01, 4.0], [3.02, 5.65, 8.65]], "La": [[6.6, 10.92, 10.3], [6.54, 4.67, 7.33], [9.06, 2.83, 5.1], [10.93, 0.28, 3.14], [6.74, 4.76, 3.11], [0.8, 6.82, 0.23], [11.05, 0.87, 7.53], [2.69, 9.93, 9.72], [10.04, 10.14, 10.67], [3.98, 1.33, 1.84], [0.23, 4.0, 2.13], [0.98, 8.18, 7.23], [10.72, 4.77, 7.95], [7.97, 10.16, 5.56], [9.15, 2.83, 10.74], [8.23, 6.52, 10.72], [3.05, 10.37, 4.96], [5.61, 3.86, 10.72], [1.95, 2.91, 5.18], [4.87, 7.25, 5.09], [4.54, 7.31, 1.22]], "O": [[8.09, 7.83, 6.2], [4.56, 5.94, 3.16], [6.7, 2.42, 3.77], [10.94, 2.71, 9.14], [8.77, 3.18, 2.29], [7.78, 4.4, 9.57], [6.78, 10.86, 7.66], [3.52, 2.42, 10.55], [4.43, 1.16, 6.79], [9.82, 9.5, 7.08], [0.76, 2.28, 0.51], [5.29, 8.63, 3.15], [6.12, 2.19, 8.89], [10.2, 5.14, 0.03], [4.75, 6.27, 10.01], [2.34, 7.85, 2.39], [4.22, 3.96, 8.4], [1.01, 9.42, 0.52], [3.09, 9.8, 7.35], [9.65, 8.03, 0.93], [7.19, 6.92, 8.5], [6.36, 0.11, 2.02], [1.91, 5.13, 3.98], [2.23, 1.74, 8.48], [8.3, 9.09, 9.51], [8.2, 9.04, 3.24], [6.94, 2.11, 0.62], [8.9, 1.12, 6.67], [11.03, 2.5, 3.79], [5.19, 9.12, 8.96], [4.43, 3.62, 5.16], [2.6, 5.34, 1.22], [6.86, 2.51, 6.44], [2.19, 10.85, 2.74], [4.5, 0.31, 9.28], [11.01, 6.38, 2.47], [8.86, 4.97, 6.38], [4.58, 6.57, 7.41], [4.81, 3.6, 1.91], [1.13, 0.49, 5.4], [0.54, 10.15, 8.97], [2.28, 7.47, 9.4], [9.2, 0.63, 1.25], [8.66, 6.37, 3.66], [1.7, 5.77, 7.23], [6.57, 5.71, 1.0], [8.54, 0.99, 9.34], [10.93, 8.82, 3.51], [1.69, 4.62, 9.76], [4.34, 1.05, 4.13], [6.47, 5.67, 5.26], [6.61, 8.66, 0.67], [10.75, 6.85, 5.46], [5.39, 9.59, 5.85], [2.47, 2.89, 2.81], [8.71, 0.7, 3.88], [2.4, 8.02, 5.25], [10.15, 7.17, 8.61], [3.75, 9.7, 0.78], [0.03, 3.12, 6.42]], "Ti": [[5.49, 7.38, 8.77], [7.82, 1.53, 2.28], [6.67, 9.4, 2.31], [3.36, 4.56, 2.63], [1.62, 2.77, 10.04], [4.93, 10.41, 7.43], [4.14, 2.01, 8.57], [8.82, 8.25, 7.97], [5.39, 2.18, 5.16], [9.62, 7.78, 2.75]]}}, "density": {"method": "The volume that VASP's r²SCAN+rVV10 gave after the learned potential's quench.", "known_error": "It was 4% from the measured density (root mean square) in 45 oxide glasses and dense films.", "g_per_cm3": 5.88}, "thermal_conductivity": {"method": "Calculated by the harmonic theory of Allen and Feldman, in r²SCAN+rVV10 without spin, by our plane-wave PAW DFT code. That relaxed the cell's atoms again at its volume, to 0.003 eV/Å, and found its force constants by perturbation theory, at 500 eV and Γ. They were interpolated to 4×4×4 wavevectors, with the long-ranged forces of the Born charges. A mode's diffusivity sums its couplings to the others by the heat flux, and we gave that sum's delta function a Gaussian's standard deviation of 1 meV, which is four spacings of the lower half of the modes. The modes have Bose–Einstein statistics, and the structure is frozen at every temperature. Anharmonicity, the long free paths of sound waves, any electrons' heat and a film's interfaces are left out.", "known_error": "It usually reads low, and it failed its check on films. For about 55 bulk oxide glasses at room temperature, it gave a median 0.8 of the measured value, and 0.65 to 1.1 for eight in ten. About a quarter of those were measured as diffusivities, which we multiplied by our own heat capacities. For 19 oxide and nitride films the median was 0.8 too, but that range was 0.5 to 1.6, and it predicted the changes between one laboratory's films no better than assuming none. In–Zn and In–Ga–Zn oxides read 0.45 to 0.75, and no oxide of Hf or Zr could be checked. Other temperatures are nearly unchecked, and the cold values can be much lower still, as Si₃N₄'s was at 100 K.", "at_300_k_w_per_m_k": 0.81, "along_x_y_and_z_at_300_k_w_per_m_k": [0.817, 0.787, 0.827], "by_temperature_w_per_m_k": {"100 K": 0.414, "150 K": 0.571, "200 K": 0.681, "250 K": 0.757, "300 K": 0.81, "400 K": 0.874, "500 K": 0.908, "600 K": 0.929}}, "dielectric_response": {"method": "Perturbation theory in r²SCAN+rVV10 by our DFT code, on a shifted 2×2×2 mesh, with the ions' part from the harmonic modes at Γ. One soft mode can dominate that part in a cell.", "known_error": "These weren't themselves checked against measurements. In 356 oxide cells both constants were a median 2% above those of a method in VASP, whose static constant erred by about 25% against measured oxides. That one was 1.6 to 1.8 times too high for five of nine films with much La or Zr, and only 0.4 to 0.6 of the four highest measured constants, those of Nb₂O₅, SrTa₂O₆, LaLuO₃ and a bismuth borate.", "electronic_dielectric_constant": 4.45, "static_dielectric_constant": 30.2, "mean_born_charges_e": {"Al": 2.88, "Hf": 4.94, "La": 4.22, "O": -2.53, "Ti": 4.47}}, "run_times": ["r²SCAN+rVV10 relaxation, perturbation theory with a field and Allen–Feldman sums in our DFT code (96 atoms): 554 s on 16 vCPUs (AMD EPYC)."]}